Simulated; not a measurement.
{"formula": "WCoRuIr", "space_group": "Pmmm", "property": "Mössbauer parameters", "of": {"nucleus": "99Ru"}, "method": {"name": "r²SCAN", "program": "dft", "known_error": "In our tests its isomer shifts missed 11 measured ones by 0.06 mm/s on average, of a range of 1.9."}, "notes": ["The parameters are for atoms at rest. Velocities are for the γ ray of 89.4 keV. The coupling is eQVzz, for the excited level's tabulated quadrupole moment Q of +231 mb (Stone, IAEA, INDC(NDS)-0833, 2021).", "The hyperfine field rests on the calculated magnetic order, leaves out its orbital and dipolar parts, which can be as large, and isn't given as a value. In our tests on two oxides, with parallel spins, it was 0.9 and 2.9 times the measured one.", "The isomer shift is against Ru metal, from the density at the nucleus by a straight line that is fitted to the measured shifts of 11 sites. Four of those are complex ions, which we calculated in salts of our own choice. We haven't compared this nucleus's calculated couplings with measured ones.", "Spin–orbit coupling is left out, which can move the gradients at and beside W and Ir. In our tests it moved some heavy elements' by next to nothing, and Bi's in Bi₂Se₃ by over half.", "The gradients are those of the magnetic state, whose order, uneven filling of the orbitals or slight distortion can give a site a gradient or an asymmetry that the structure's symmetry forbids.", "The remaining notes are on the crystal's structure and ground state.", "r²SCAN puts the magnetic metals Cr, Fe and Co too low in energy beside many of their compounds, so one that has been made can seem unstable, most of all where that element is among its competing phases."], "caution": "The crystal's structure or ground state is in some doubt; see the notes after the results.", "values": {"sites": {"Ru": {"isomer_shift_mm_per_s": -0.02, "quadrupole_coupling_mm_per_s": 0.3, "Vzz_1e21_V_per_m2": 3.82, "asymmetry": 0.06, "Vzz_axis": "along a", "contact_hyperfine_field_T": null}}}, "structure": {"cell": {"a": 3.715, "b": 3.77, "c": 3.837}, "sites": [["W", "1a", 0, 0, 0], ["Co", "1g", 0, 0.5, 0.5], ["Ru", "1f", 0.5, 0.5, 0], ["Ir", "1d", 0.5, 0, 0.5]], "relaxed_in": "r²SCAN", "starting_structure": "a calculated one from the Alexandria database"}, "ground_state": {"method": "r²SCAN", "program": "dft", "energy_above_hull_meV_per_atom": 115, "magnetic_order": "antiferromagnetic"}, "notes_on_the_results": {"notes": ["At Ru the calculation gives a contact hyperfine field of zero.", "By Löwdin's projections, Ru's d orbitals hold 7.32 electrons, and dxy + dx²−y² − (dxz + dyz)/2 − dz² is −0.03, with z along the axis of Vzz. These counts move charge from anions to cations, so they compare only between sites with like neighbours, and to about 0.03 electron. A positive imbalance makes Vzz more positive, but uneven p orbitals, which aren't counted, often outweigh it.", "The remaining notes are on the crystal's structure and ground state.", "Only some starts reach its moments, and DFT often gives such a metal moments that the real one lacks, so this one's may not be real."]}, "run_times": {"this_property": ["r²SCAN single point with electric field gradients, 2 runs (8 atoms, spin-polarised): 47 s (1,764 k-points) and 4.3 min (3,600 k-points) on 16 vCPUs.", "r²SCAN single point (8 atoms, 2,028 k-points, spin-polarised): 52 s on 16 vCPUs (AMD EPYC).", "Together these used 95 vCPU-minutes."]}}